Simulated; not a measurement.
{"formula": "C10H10Cl4MnN2", "space_group": "C2/c", "property": "surface energy and band edges", "of": {"face": "(2 0 -1)", "termination": "H, with CH at 0.25 Å beneath it as cut"}, "method": {"name": "r²SCAN+rVV10 on a slab, with HSE06 for the band edges that are marked so", "program": "dft", "known_error": "Magnets with a gap are untested, and on ten faces of other crystals ionisation energies were on average 0.8 eV too low in r²SCAN and 0.4 eV off in HSE06, and up to 1.7 and 1.1 too low."}, "notes": ["The slab was started in the crystal's magnetic order, and no other was tried at the face.", "The band edges are the crystal's own, and leave out the face's states in the gap.", "Layers, chains or molecules can stay where the learned potential left them, with forces under the limit, so the outer atoms' moves are unsure.", "The moments are sizes, for each element's outermost atoms, however deep those lie. Each is within a sphere whose radius is about 0.4 of its atom's shortest bond, so a change in that bond at the face changes the value by that alone.", "The cut breaks 2.0 Mn–Cl (2.59 Å) bonds per nm², for the two new faces together.", "The slab's atoms weren't shaken in DFT, so any distortion that orders the orbitals at the face may have been missed. In our tests with a U on six faces whose ions have a choice of orbitals, shaking lowered two surface energies, by 12 and 23%.", "The slab is bare and stoichiometric. A learned potential (PET-OMat) chose its cut and starting positions, from which r²SCAN+rVV10 relaxed it, with its middle held. A reconstruction may have been missed.", "The remaining notes are on the crystal's structure and ground state.", "Without a U, the gap in r²SCAN+rVV10 of a compound with moments on an open d shell can be several times too narrow.", "r²SCAN+rVV10 can choose the wrong magnetic order, or give one to a crystal that really has none."], "caution": "The crystal's structure or ground state is in some doubt; see the notes after the results.", "values": {"surface_energy_J_per_m2": 0.17, "ionisation_energy_eV": 5.08, "electron_affinity_eV": 4.37, "ionisation_energy_hse06_eV": 6.01, "electron_affinity_hse06_eV": 4.06, "gap_at_face_eV": 0.56, "filled_surface_states_above_valence_top_eV": 0.15, "tensile_surface_stress_averaged_over_directions_N_per_m": 0.2, "outer_atoms_move_out_from_slab_middle_A": {"H": 0.28}, "moment_within_spheres_of_topmost_atoms_μB": {"Mn": 4.36}, "their_moment_within_spheres_in_the_crystal_μB": {"Mn": 4.42}}, "structure": {"cell": {"a": 15.368, "b": 12.605, "c": 6.797, "beta": 114.12}, "sites": [["N", "8f", 0.2316, 0.0842, 0.1419], ["H", "8f", 0.0501, 0.2485, 0.9069], ["H", "8f", 0.0754, 0.0899, 0.3258], ["H", "8f", 0.2165, 0.2437, 0.1862], ["H", "8f", 0.1994, 0.4132, 0.7415], ["H", "8f", 0.2422, 0.0769, 0.6005], ["Mn", "4e", 0, 0.419, 0.25], ["C", "8f", 0.0487, 0.0801, 0.835], ["C", "8f", 0.0891, 0.1747, 0.9395], ["C", "8f", 0.1028, 0.0132, 0.3958], ["C", "8f", 0.1812, 0.1744, 0.0949], ["C", "8f", 0.1952, 0.0088, 0.5488], ["Cl", "8f", 0.0998, 0.4394, 0.0233], ["Cl", "8f", 0.1115, 0.2831, 0.4825]], "relaxed_in": "r²SCAN+rVV10", "starting_structure": "a measured one from the Crystallography Open Database", "slab": {"atoms": 162, "thickness_A": 18.1, "surface_cell": {"a": 10.11, "b": 10.11, "gamma": 102.9}}}, "ground_state": {"method": "r²SCAN+rVV10", "program": "dft", "energy_above_hull_meV_per_atom": 181, "magnetic_order": "antiferromagnetic", "kind_of_order_is_decided_in_this_method": false}, "notes_on_the_results": {"notes": ["The remaining notes are on the crystal's structure and ground state.", "The magnetic order is undecided, since the lowest states are too close to rank with confidence.", "The gap depends on the order: in r²SCAN+rVV10 and on the same k-points, another state, with a net moment of 5.0 μB per formula unit, has a gap that is 0.06 eV narrower."]}, "run_times": {"this_property": ["The learned potential PET-OMat, first guess at the structure, which DFT may not use (54 atoms): 23 s on 4 vCPUs (AMD EPYC).", "The learned potential PET-OMat, screening and relaxations of candidate slabs, 6 runs: from 7 s (at most 96 atoms) to 24 min (at most 200 atoms, 12 faces) on 16 vCPUs, summing to 41 min.", "r²SCAN+rVV10 relaxation in a fixed cell, 8 runs (spin-polarised, cell with vacuum): from 2.4 min (108 atoms, 12 k-points, 10 steps) to 45 min (162 atoms, 6 k-points, 31 steps) on 16 vCPUs, summing to 2.6 h.", "r²SCAN+rVV10 relaxation in a fixed cell (270 atoms, 12 k-points, spin-polarised, cell with vacuum, 9 steps): 26 min on 32 vCPUs (Intel Xeon).", "r²SCAN+rVV10 single point, 14 runs (spin-polarised): from 24 s (54 atoms, 54 k-points) to 19 min (162 atoms, 24 k-points, cell with vacuum) on 16 vCPUs, summing to 63 min.", "r²SCAN+rVV10 single point (270 atoms, 24 k-points, spin-polarised, cell with vacuum): 26 min on 32 vCPUs (Intel Xeon).", "r²SCAN+rVV10 single point with band energies, 5 runs (spin-polarised): from 21 s (54 atoms, 12 k-points, bands at 1 k-point) to 17 min (270 atoms, 6 k-points, bands at 14 k-points, cell with vacuum) on 16 vCPUs, summing to 29 min.", "r²SCAN+rVV10 single point with band energies (270 atoms, 24 k-points, bands at 14 k-points, spin-polarised, cell with vacuum): 29 min on 32 vCPUs (Intel Xeon).", "HSE06 single point with band energies (54 atoms, 12 k-points, bands at 4 k-points, spin-polarised): 2.0 min on 16 vCPUs (Intel Xeon).", "HSE06 single point, 3 runs (spin-polarised, cell with vacuum): from 7.1 min (108 atoms, 6 k-points) to 16 min (162 atoms, 4 k-points) on 16 vCPUs (Intel Xeon), summing to 31 min.", "Together these used 130 vCPU-hours.", "These runs were for 4 cuts of its faces together."]}}